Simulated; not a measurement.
{"formula": "La6IrPd3", "space_group": "P2_1/c", "property": "relaxed structure and formation energy", "method": {"name": "r²SCAN", "program": "dft", "known_error": "On alloys and other crystals with few anions or none in our tests, it missed measured formation enthalpies by 0.05 eV per atom and volumes by 1.5% on average. Its competing phases and elements may have used any of our builds. Put on one zero, their energies agreed within 0.13 meV per atom in nine of ten, but about one magnetic run in fifty ended in another state."}, "notes": ["A learned potential took the relaxation's first steps, and DFT finished it. No distortion of lower symmetry was looked for, except any that an order of spins or orbitals brings, so the crystal may be unstable against one.", "The values with spin–orbit coupling rest on a further run, with no atom moved. All the others leave it out.", "The hull is built from a list of measured and predicted phases of these elements, in the same method. Most of those were relaxed by a learned potential and then loosely by DFT, which in a few left the potential's cell as it was.", "In our tests the cohesive energies of 22 transition metals missed by 0.4 eV per atom on average, and a compound carries its elements' errors in proportion.", "The states at the Fermi level are averaged over about 0.1 eV.", "A label such as La1 counts that element's sites, in the structure's order.", "The formation energy is relative to double hcp La, fcc Ir and fcc Pd (ferromagnetic in r²SCAN, unlike the real metal; the moments lower that metal by about 10 meV per Pd atom).", "Our list of phases has no other structure of this formula, so none was compared."], "structure": {"cell": {"a": 7.132, "b": 7.786, "c": 12.913, "beta": 122.22}, "sites": [["La", "4e", 0.0856, 0.0602, 0.2437], ["La", "4e", 0.2556, 0.6842, 0.0849], ["La", "4e", 0.3923, 0.1752, 0.0727], ["Ir", "2a", 0, 0, 0], ["Pd", "2d", 0.5, 0, 0.5], ["Pd", "4e", 0.3093, 0.1078, 0.762]], "relaxed_in": "r²SCAN", "before_relaxation": {"source": "a calculated one from the Alexandria database", "space_group": "P2_1/c", "cell": {"a": 7.085, "b": 7.842, "c": 12.948, "beta": 122.39}, "sites": [["La", "4e", 0.087, 0.0534, 0.2447], ["La", "4e", 0.2463, 0.6835, 0.0807], ["La", "4e", 0.4002, 0.1739, 0.0754], ["Ir", "2a", 0, 0, 0], ["Pd", "2d", 0.5, 0, 0.5], ["Pd", "4e", 0.3075, 0.1127, 0.7549]]}}, "values": {"formation_energy_eV_per_atom": -0.669, "energy_above_hull_meV_per_atom": 53, "cohesive_energy_eV_per_atom": 4.97, "band_gap_eV": 0.0, "states_at_fermi_level_per_eV_per_atom": 0.85, "unenhanced_sommerfeld_coefficient_mJ_per_K2_per_mol_of_atoms": 2.01, "density_g_per_cm3": 7.36, "volume_Å3_per_atom": 30.33, "magnetic_order": "none", "formation_energy_with_spin_orbit_eV_per_atom": -0.66, "band_gap_with_spin_orbit_eV": 0.0, "states_at_fermi_level_with_spin_orbit_per_eV_per_atom": 0.84, "dimensions_of_bonding": 3, "is_polar": false, "nearest_neighbours_Å": {"La–Ir": 2.79, "La–Pd": 2.89}, "neighbours": {"La1": "1 Ir at 2.91 Å, 3 Pd (1 at 2.98, 1 at 3.07 and 1 at 3.08 Å) and 1 La at 3.95 Å", "La2": "3 Pd (1 at 2.89 and 2 at 3.10 Å), 1 Ir at 2.91 Å and 1 La at 3.74 Å", "La3": "1 Ir at 2.79 Å, 4 Pd (3 at 2.94 to 3.27 and 1 at 3.77 Å) and 9 La at 3.74 to 4.14 Å", "Ir": "6 La (2 at 2.79 and 4 at 2.91 Å) [octahedron]", "Pd1": "6 La (2 at 2.89, 2 at 2.94 and 2 at 3.08 Å) [octahedron, angles 87 to 93°]", "Pd2": "7 La (6 at 2.98 to 3.27 and 1 at 3.77 Å)"}, "lowest_mixture_of_other_formulas": [{"formula": "LaPd", "space_group": "Cmcm", "share_of_atoms": 0.525, "formation_energy_eV_per_atom": -0.844, "structure_is_from": "the Materials Project"}, {"formula": "La5Ir2", "space_group": "C2/c", "share_of_atoms": 0.35, "formation_energy_eV_per_atom": -0.608, "structure_is_from": "the Materials Project"}, {"formula": "La7Pd3", "space_group": "P6_3mc", "share_of_atoms": 0.125, "formation_energy_eV_per_atom": -0.534, "structure_is_from": "the Materials Project"}], "energy_above_that_mixture_meV_per_atom": 53}, "notes_on_the_results": {"notes": ["No lower state came from starting with parallel or opposed spins."]}, "run_times": {"relaxation_and_ground_state": ["The learned potential PET-MAD, first guess at the structure, which DFT may not use (20 atoms): 13 s on 4 vCPUs (Intel Xeon).", "r²SCAN single point, 20 runs (20 atoms): from 19 s (60 k-points, light settings) to 2.7 min (60 k-points, spin-polarised, light settings) on 16 vCPUs (Intel Xeon), summing to 25 min.", "r²SCAN relaxation (20 atoms, 72 k-points, 6 steps): 67 s on 16 vCPUs (Intel Xeon).", "r²SCAN single point with band energies (20 atoms, 72 k-points, bands at 140 k-points): 2.3 min on 16 vCPUs (Intel Xeon).", "r²SCAN single point with density of states (20 atoms, 36 k-points, 288-point k-mesh for the density of states): 53 s on 16 vCPUs (Intel Xeon).", "r²SCAN+SOC single point with density of states (20 atoms, 36 k-points, 288-point k-mesh for the density of states): 3.8 min on 16 vCPUs (Intel Xeon).", "Together these used 8.7 vCPU-hours."]}}